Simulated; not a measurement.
{"formula": "CaGa2O4", "space_group": "P2_1/c", "property": "electronic permittivity and Born charges", "method": {"name": "HSE06 perturbation theory, with the ions held, on the structure from r²SCAN", "program": "dft", "known_error": "In our tests of HSE06 on 19 crystals without moments, the electronic permittivity was typically 2% from the measured one, and at worst 35% too low."}, "notes": ["Those differ slightly, which adds to the error of any difference between the runs, and can by itself fail a check.", "The indices and the reflectance, at normal incidence, hold well below the gap and above the vibrations, and the polarisability is by Clausius and Mossotti's relation. A single permittivity is a mean over directions, and the single index and the reflectance follow from the mean electronic permittivity. The principal indices are listed lowest first, and the birefringence is their spread.", "Tensors have x along a and y in the plane of a and b, and a Born tensor is that of the atom at its site's listed position, with a row for each direction of the field. An element's sites are numbered in the structure's order.", "The structure's stability wasn't tested in HSE06.", "The remaining notes are on the crystal's structure and ground state.", "The gap in r²SCAN is typically 20 to 30% too narrow, by our tests."], "caution": "Some of these results are doubtful; see the notes after them.", "structure": {"cell": {"a": 7.967, "b": 8.807, "c": 10.588, "beta": 94.86}, "sites": [["Ca", "4e", -0.0009, 0.2127, 0.1297], ["Ca", "4e", 0.4615, 0.236, 0.1468], ["Ga", "4e", 0.1749, 0.554, 0.1392], ["Ga", "4e", 0.2356, 0.059, 0.3698], ["Ga", "4e", 0.2898, 0.6096, 0.6177], ["Ga", "4e", 0.3011, 0.0951, 0.8907], ["O", "4e", 0.029, 0.5285, 0.825], ["O", "4e", 0.1362, 0.7426, 0.0702], ["O", "4e", 0.2085, 0.0703, 0.044], ["O", "4e", 0.2317, 0.2454, 0.2856], ["O", "4e", 0.2753, 0.0848, 0.5411], ["O", "4e", 0.2752, 0.587, 0.303], ["O", "4e", 0.3723, 0.5633, 0.7819], ["O", "4e", 0.4871, 0.6639, 0.5525]], "relaxed_in": "r²SCAN", "starting_structure": "a measured one from the Crystallography Open Database"}, "values": {"electronic_permittivity": 3.09, "refractive_index": 1.76, "principal_refractive_indices": [1.73, 1.766, 1.78], "birefringence": 0.05, "reflectance_below_the_gap": 0.076, "electronic_polarisability_Å3_per_formula_unit": 9.08, "electronic_permittivity_tensor": [[2.99, 0, 0.01], [0, 3.12, 0], [0.01, 0, 3.17]], "born_charges_e": [{"site": "Ca1", "mean": 2.44, "tensor": [[2.46, -0.11, 0.15], [-0.04, 2.4, 0.01], [0.12, -0.03, 2.46]]}, {"site": "Ca2", "mean": 2.42, "tensor": [[2.43, -0.05, 0.06], [-0.09, 2.41, 0.25], [0.09, 0.21, 2.42]]}, {"site": "Ga1", "mean": 2.67, "tensor": [[2.49, 0.22, -0.02], [-0.18, 2.73, -0.18], [-0.01, 0.2, 2.79]]}, {"site": "Ga2", "mean": 2.72, "tensor": [[2.56, 0.18, -0.19], [-0.03, 2.73, -0.06], [-0.26, 0.23, 2.87]]}, {"site": "Ga3", "mean": 2.68, "tensor": [[2.62, -0.08, -0.2], [-0.26, 2.74, -0.13], [0.09, 0.09, 2.68]]}, {"site": "Ga4", "mean": 2.7, "tensor": [[2.5, 0.14, 0.26], [0.03, 2.72, -0.25], [0.02, 0.08, 2.86]]}, {"site": "O1", "mean": -1.95, "tensor": [[-2.49, 0.04, 0.02], [0.09, -1.88, -0.04], [0.04, -0.06, -1.49]]}, {"site": "O2", "mean": -1.93, "tensor": [[-1.63, -0.41, -0.28], [-0.31, -2.37, 0.17], [-0.22, 0.2, -1.8]]}, {"site": "O3", "mean": -1.98, "tensor": [[-1.79, 0.17, 0.27], [0.18, -2.01, 0.19], [0.23, 0.24, -2.14]]}, {"site": "O4", "mean": -1.98, "tensor": [[-1.62, -0.32, -0.15], [-0.18, -2.39, -0.03], [-0.1, -0.05, -1.94]]}, {"site": "O5", "mean": -1.93, "tensor": [[-1.57, -0.38, 0.05], [-0.35, -1.8, 0.14], [0.12, 0.13, -2.42]]}, {"site": "O6", "mean": -1.95, "tensor": [[-1.71, 0.02, -0.39], [0.04, -1.91, 0.24], [-0.31, 0.24, -2.22]]}, {"site": "O7", "mean": -1.94, "tensor": [[-1.77, -0.45, 0.26], [-0.38, -1.9, 0.22], [0.03, 0.21, -2.16]]}, {"site": "O8", "mean": -1.96, "tensor": [[-2.49, -0.05, 0.15], [-0.1, -1.46, 0.13], [0.15, 0.12, -1.92]]}]}, "measured": ["Measured on Ca(GaO2)2 (phase not stated): refractive index 1.751 (at 589 nm, least principal value).", "Measured on Ca(GaO2)2 (phase not stated): refractive index 1.778 (at 589 nm, greatest principal value)."], "ground_state": {"method": "r²SCAN", "program": "dft", "energy_above_hull_meV_per_atom": 1, "magnetic_order": "none"}, "notes_on_the_results": {"notes": ["The field's k-mesh was a little too coarse. So HSE06's response is corrected by two thirds of the change that r²SCAN shows from that mesh to a converged one, since HSE06's electronic permittivity changed by about that share in our tests. Uncorrected, the mean electronic permittivity is 3.08."]}, "run_times": {"this_property": ["HSE06 single point (56 atoms, 4 k-points): 28 s on 16 vCPUs (AMD EPYC).", "HSE06 DFPT permittivity and Born charges with their ground state (56 atoms, 4 k-points): 29 min on 32 vCPUs (AMD EPYC).", "r²SCAN DFPT permittivity and Born charges with their ground state (56 atoms, 4 k-points): 4.7 min on 16 vCPUs (AMD EPYC).", "r²SCAN DFPT permittivity and Born charges with their ground state (56 atoms, 18 k-points, further k-points of its own for the field's response): 92 s on 16 vCPUs (AMD EPYC).", "Together these used 17 vCPU-hours."]}}